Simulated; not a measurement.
{"formula": "BaZnCr2O8", "space_group": "R-3", "property": "effective masses", "method": {"name": "r²SCAN without spin–orbit coupling or phonons, as the bare bands' conductivity masses, averaged over each edge's carriers at 300 K", "program": "The DFT code and BoltzTraP2 26.3.1"}, "notes": ["A carrier's mass is the harmonic mean over directions.", "The distance to the next band is the least at one k-point, among the states within 0.1 eV of the edge.", "Values are capped at 50 mₑ. A heavier mass is only rough, and the interpolation's noise can make it far too light.", "Coordinates of k are in the reciprocal axes of the conventional cell.", "The remaining notes are on the crystal's structure and ground state.", "In a chromate or an alkali metal's vanadate, the gap in r²SCAN can be too wide, as four were by 15 to 23% in our tests."], "caution": "Some of these results are doubtful; see the notes after them.", "structure": {"cell": {"a": 5.033, "c": 21.864}, "sites": [["Ba", "3a", 0, 0, 0], ["Zn", "3b", 0, 0, 0.5], ["Cr", "6c", 0, 0, 0.2437], ["O", "6c", 0, 0, 0.3188], ["O", "18f", 0.0143, 0.3613, 0.8889]], "relaxed_in": "r²SCAN", "starting_structure": "a calculated one from the Alexandria database"}, "values": {"electron_mass_mₑ": 6.1, "electron_masses_by_direction_mₑ": {"in the ab plane": 4.3, "along c": 40}, "electron_density_of_states_mass_mₑ": 13, "effective_density_of_conduction_states_at_300_K_per_cm3": 1.1e+21, "conduction_bottom_at": "near k = (0.67, −0.33, 0.07)", "distance_to_the_next_conduction_band_eV": 0.06, "hole_mass_mₑ": 4.2, "hole_masses_by_direction_mₑ": {"in the ab plane": 2.9, "along c": "over 50"}, "hole_density_of_states_mass_mₑ": 13, "effective_density_of_valence_states_at_300_K_per_cm3": 1.2e+21, "valence_top_at": "zone-boundary point k = (0, 0.5, 1)", "distance_to_the_next_valence_band_eV": 0.01}, "ground_state": {"method": "r²SCAN", "program": "dft", "energy_above_hull_meV_per_atom": 29, "magnetic_order": "none"}, "notes_on_the_results": {"notes": ["Holes, whose edge lies at the zone-boundary point k = (0, 0.5, 1): 2.86 mₑ in the ab plane and 72 along c, with a harmonic mean of 4.20. Their density-of-states mass, with all bands and valleys, is 13.2 mₑ. At the edge's own wavevector, the next band lies 0.35 eV lower. Among the states within 0.1 eV of the edge, that vertical distance falls to about 0.01 eV."], "on_the_method": {"known_error": "We have no test on bands as narrow as its electrons' and holes', whose masses depend strongly on the functional, and whose real carriers often hop as small polarons."}}, "run_times": {"this_property": ["r²SCAN single point with band energies, 2 runs (12 atoms, 81 k-points): 6 s (bands at 1 k-point) and 12 s (bands at 56 k-points) on 4 vCPUs (AMD EPYC).", "r²SCAN single point with band energies, 4 runs (12 atoms, 81 k-points): from 12 s (bands at 286 k-points) to 19 s (bands at 320 k-points) on 16 vCPUs (AMD EPYC), summing to 57 s.", "BoltzTraP2, band interpolation and Boltzmann transport (12 atoms, 8 bands, 565 irreducible k-points): 15 s on 4 vCPUs (Intel Xeon).", "Together these used 17 vCPU-minutes."]}}